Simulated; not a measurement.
{"formula": "BaHfSeS2", "space_group": "P4/mmm", "property": "band gap", "method": {"name": "HSE06, without phonons or spin–orbit coupling, but for the values that name the coupling", "program": "dft", "known_error": "In our tests on 150 semiconductors to which it gave 1 to 4 eV, HSE06 missed the measured gap by 0.3 eV on average, and was up to about 1 eV too narrow in ionic ones."}, "notes": ["The change that spin–orbit coupling makes to the gap is from HSE06 made self-consistent with it.", "In our tests on 16 gaps under 4 eV, HSE06 with the coupling was 0.2 eV narrower than measured on average, and it can be 1 eV narrower in an ionic crystal."], "values": {"band_gap_eV": 1.26, "gap_type": "indirect", "valence_top_at": "A", "conduction_bottom_at": "Γ", "least_direct_gap_eV": 1.57, "least_direct_gap_at": "Γ", "band_gap_with_spin_orbit_eV": 1.12, "least_direct_gap_with_spin_orbit_eV": 1.41}, "structure": {"cell": {"a": 4.964, "c": 5.233}, "sites": [["Ba", "1a", 0, 0, 0], ["Hf", "1d", 0.5, 0.5, 0.5], ["Se", "1c", 0.5, 0.5, 0], ["S", "2e", 0, 0.5, 0.5]], "relaxed_in": "r²SCAN+rVV10", "starting_structure": "a calculated one from the Alexandria database"}, "ground_state": {"method": "r²SCAN+rVV10", "program": "dft", "energy_above_hull_meV_per_atom": 58, "band_gap_eV": 0.81, "band_gap_with_spin_orbit_eV": 0.71, "magnetic_order": "none"}, "run_times": {"this_property": ["HSE06 single point with band energies (5 atoms, 108 k-points, bands at 6 k-points): 14 s on 16 vCPUs (AMD EPYC).", "HSE06 single point (5 atoms, 32 k-points): 7 s on 16 vCPUs (AMD EPYC).", "HSE06+SOC single point (5 atoms, 32 k-points): 17 s on 16 vCPUs (AMD EPYC).", "Together these used 10 vCPU-minutes."]}}